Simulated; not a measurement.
{"formula": "Zr3N4", "space_group": "I-43d", "property": "point defect", "of": {"defect": "interstitial Li"}, "method": {"name": "r²SCAN supercell at one k-point, searched from several starting structures in PBEsol, corrected for its size, and set against HSE06's band edges", "program": "VASP 6.6.1, with our DFT code for the band edges and the permittivity, and pydefect 0.10.1 for the correction", "known_error": "This sort of defect wasn't checked systematically, but donors' levels deeper than 0.1 eV were 0.4 eV from measured ones on average, and anion vacancies' 0.6 eV; formation energies were 0.5 eV off for Schottky and Frenkel pairs, nearly all in halides, and a like calculation of neutral oxygen vacancies was 0.8 eV off."}, "notes": ["Charges from +1 to −1 were calculated, in a supercell of 56 atoms whose images lie 9.6 Å apart. There, at one mean-value k-point, away from Γ, VASP relaxed seven defect structures with PBEsol, and then, with r²SCAN, the best at each charge that the defect held. A relaxation stops, often at its first step in the second functional, once it is predicted to gain under 4 meV more in the first or 8 meV in the second, and that gain is counted. One that runs out of steps may have up to 50 meV left. The size correction (after Kumagai and Oba) uses a static permittivity of 44.", "Only the nearest neighbours are listed, so longer bonds may be left out.", "The remaining notes are on the crystal's structure and ground state.", "The measured crystal that matches it was made under high pressure, and may be only metastable at normal pressure.", "A real form can lie above another if it is made at high pressure or temperature. DFT can also misrank two forms, as r²SCAN puts rutile above anatase, and hcp Co above bcc."], "caution": "Some of these results are doubtful; see the notes after them.", "values": {"host_band_gap_eV": 1.56, "stable_charges": [1, 0], "transition_levels": [{"charges": "+1/0", "above_valence_band_eV": 1.56, "below_conduction_band_eV": 0.0, "kind": "shallow donor"}], "formation_energy_with_fermi_level_at_valence_band_top_eV": {"+1": 3.37, "0": 4.92}, "formation_energy_with_fermi_level_in_mid_gap_eV": 4.15, "growth_for_these_energies": {"chemical_potentials_from_elements_at_0_K_eV": {"Li": -1.91}, "in_equilibrium_with": ["the phases into which the crystal would decompose, in its place", "solid Zr₄N₅ from OQMD", "solid LiZr₂N₃ (structure by analogy)"]}}, "structure": {"cell": {"a": 6.776}, "sites": [["Zr", "12a", 0.375, 0, 0.25], ["N", "16c", 0.0647, 0.0647, 0.0647]], "relaxed_in": "r²SCAN", "starting_structure": "a measured one from the Crystallography Open Database"}, "ground_state": {"method": "r²SCAN", "program": "our DFT code", "energy_above_hull_meV_per_atom": 61, "magnetic_order": "none"}, "notes_on_the_results": {"notes": ["Aligned by the mean electrostatic potential, HSE06's valence-band top lies 0.44 eV below r²SCAN's, and its conduction-band bottom 0.12 eV above r²SCAN's, whose gap is 1.01 eV with the supercell's settings. Unless it is said below, a deep level stays put while those edges move, so its depth changes by that edge's shift.", "The level (+1/0) is shallow: no deeper state of its electron was found by a search that began in PBEsol, and a hydrogen-like model with a calculated band mass of 0.43 free-electron masses binds it by under 0.01 eV.", "At a charge of +1, it has 4 N at 1.84 Å.", "By these energies the crystal can't form from N₂ at 1000 K and 1 bar (−1.03 eV for N), so, of the growths that its competing phases allow, the one that needs the least of that gas is taken, whether or not it is the best. These energies put the crystal 32 meV per atom above its competing phases of other formulas, so it is taken as level with them, which narrows the chemical potentials' range or fixes them. From its element at 0 K, whatever else that would form, it costs 1.91 eV less.", "With the Fermi level at the valence-band top, the formation energy is 8.96 eV at a charge of −1. By these runs that charge is never stable, and in a larger cell the defect may not keep it.", "The remaining notes are on the crystal's structure and ground state.", "The crystal lies 61 meV per atom above another structure of this formula, one from the Materials Project in space group Pnma.", "At its size, the gap in r²SCAN is typically 20 to 40% too narrow, by our tests, and can be under half the real one."]}, "run_times": {"this_property": ["Our DFT code, r²SCAN single point (14 atoms, 4×4×4 k-mesh): 8 s on 4 vCPUs (AMD EPYC).", "Our DFT code, HSE06 single point with band energies (14 atoms, 5×5×5 k-mesh, bands at 1 k-point): 42 s on 16 vCPUs (AMD EPYC).", "Our DFT code, r²SCAN single point with band energies (14 atoms, 5×5×5 k-mesh, bands at 4 k-points): 7 s on 4 vCPUs (AMD EPYC).", "Our DFT code, r²SCAN DFPT Γ-point phonons, permittivity and Born charges with their ground state (14 atoms, 6×6×6 k-mesh, further k-points of its own for the field's response): 42 s on 16 vCPUs (AMD EPYC).", "pydefect, finite-size charge corrections, 7 runs: 2 to 4 s each on 4 vCPUs, summing to 17 s.", "Its runs, timed or not, include those on the perfect crystal, and any on an element, but not those behind its hull of competing phases."]}}